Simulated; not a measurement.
{"formula": "Y2NiIrB2N2", "space_group": "P-4m2", "property": "plasma frequency and Fermi velocity", "method": {"name": "r²SCAN", "program": "The DFT code and BoltzTraP2 26.3.1", "known_error": "In our tests on 28 metals, its plasma frequencies missed the measured ones by 13% in the median and were mostly too high, most of all in the magnets Fe and FeSn, at 1.7 and 2.6 times the measured."}, "notes": ["BoltzTraP2 interpolated the bands from 495 irreducible k-points. The sums over the Fermi surface are at 300 K, without spin–orbit coupling. The plasma frequency is Drude's, unscreened. All electrons are taken to have one mean free path λ, which isn't calculated. Correlations that make electrons heavier are left out."], "values": {"plasma_frequency_eV": 4.35, "rms_fermi_velocity_1e5_m_per_s": 5.18, "resistivity_times_mean_free_path_1e-16_ohm_m2": 14.5, "lowest_plasma_frequency_eV": 4.08, "highest_plasma_frequency_eV": 4.83, "resistivity_times_mean_free_path_along_best_axis_1e-16_ohm_m2": 13.2, "resistivity_times_mean_free_path_along_worst_axis_1e-16_ohm_m2": 15.3}, "structure": {"cell": {"a": 3.569, "c": 7.556}, "sites": [["Y", "2g", 0, 0.5, 0.3372], ["Ni", "1a", 0, 0, 0], ["Ir", "1b", 0.5, 0.5, 0], ["B", "2g", 0, 0.5, 0.8409], ["N", "2g", 0, 0.5, 0.6444]], "relaxed_in": "r²SCAN", "starting_structure": "a calculated one from the Open Quantum Materials Database"}, "ground_state": {"method": "r²SCAN", "program": "dft", "energy_above_hull_meV_per_atom": 0, "magnetic_order": "none"}, "notes_on_the_results": {"notes": ["The plasma frequency is 4.08 eV in the ab plane and 4.83 along c, with a root mean square of 4.35. On their own k-mesh, these sums have 0.32 states per eV and atom at the Fermi level.", "The resistivity times λ is 15.3 × 10⁻¹⁶ Ω m² in the ab plane and 13.2 along c, with a harmonic mean of 14.5."]}, "run_times": {"this_property": ["r²SCAN single point with band energies, 2 runs (8 atoms, 486 k-points): 16 s (bands at 84 k-points) and 22 s (bands at 195 k-points) on 4 vCPUs (AMD EPYC).", "r²SCAN single point with band energies, 3 runs (8 atoms, 486 k-points): from 12 s (bands at 495 k-points) to 14 s (bands at 320 k-points) on 16 vCPUs (AMD EPYC), summing to 39 s.", "BoltzTraP2, band interpolation and Boltzmann transport, 3 runs (8 atoms, 4 bands): from 5 s (84 irreducible k-points) to 6 s (495 irreducible k-points) on 4 vCPUs (AMD EPYC), summing to 16 s.", "Together these used 14 vCPU-minutes."]}}